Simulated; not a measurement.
{"formula": "K2Cu(SeO3)2", "space_group": "C2/m", "property": "Bader charges", "method": {"name": "r²SCAN+U (U = 3 eV on Cu), with Bader's analysis of the density", "program": "our DFT code", "known_error": "In our tests on over 100 crystals, our DFT code's and VASP's mean charges of an element differed by 0.01 e in the median, and by about 0.3 e at most, in perchlorates, where our DFT code's match a calculation with all the electrons."}, "notes": ["A Bader charge is not an oxidation state: in a salt it's usually smaller, and in an alloy it also counts how the atoms share the space.", "Our own script averages the atoms' charges, and gives any maximum of the density on a bond between two like atoms of a non-metal or metalloid to those atoms.", "The remaining notes are on the crystal's structure and ground state.", "In our tests on ten oxides and oxychlorides of divalent Cu, the gap in r²SCAN with a U missed measured ones by 0.4 eV on average, and was from 1.0 too narrow to 0.4 too wide.", "r²SCAN+U can choose the wrong magnetic order, or give one to a crystal that really has none."], "values": {"mean_charges_e": {"K": 0.87, "Cu": 1.24, "Se": 1.98, "O": -1.16}, "mean_basin_volumes_Å3": {"K": 18.4, "Cu": 10.1, "Se": 14.4, "O": 15.1}}, "structure": {"cell": {"a": 9.982, "b": 5.358, "c": 6.847, "beta": 114.99}, "sites": [["K", "4i", 0.1858, 0, 0.5802], ["Cu", "2a", 0, 0, 0], ["Se", "4i", 0.3763, 0, 0.1121], ["O", "4i", 0.2831, 0, 0.2655], ["O", "8j", -0.0056, 0.2508, 0.2102]], "relaxed_in": "r²SCAN+U (U = 3 eV on Cu)", "starting_structure": "a guess, made by putting other elements into another crystal's structure, and relaxing or resizing it with learned potentials"}, "ground_state": {"method": "r²SCAN+U", "program": "our DFT code", "energy_above_hull_meV_per_atom": 0, "magnetic_order": "antiferromagnetic"}, "run_times": {"this_property": ["Our DFT code, r²SCAN+U single point with Bader charges (22 atoms, 120 k-points, spin-polarised): 80 s on 16 vCPUs (Intel Xeon)."]}}